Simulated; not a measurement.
{"property": "capture of carriers at a defect's level", "host": "α-Al₂O₃", "formula": "Al2O3", "space_group": "R-3c", "defect": "Cl on a site of O next to Y on a site of Al", "symbol": "Cl_O–Y_Al", "level": "(+1/0)", "series": ["Capture at the levels of Cl_O–Y_Al in α-Al₂O₃", "Capture at the (+1/0) level of Cl_O in α-Al₂O₃, alone and with a neighbouring defect", "Capture at the (+1/0) level of Y_Al in α-Al₂O₃, alone and with a neighbouring defect"], "method": "Every value is calculated by DFT, and not measured, in our plane-wave PAW DFT code. Each is under its method's name: the screened hybrid HSE06; DD-r²SCAN, which is r²SCAN with a share of 1/ε∞ = 0.322 of unscreened exact exchange; the middle-range hybrid HISS; or plain r²SCAN, whose gap is too narrow. The cell has 190 sites, on r²SCAN's lattice, with one mean-value k-point and smooth cutoffs centred on 510 eV (HSE06 and HISS) and 540 eV (DD-r²SCAN and r²SCAN). Each charge's start came from a search of many sites, shapes and spins in r²SCAN and HSE06, on an earlier build. HSE06 relaxed those starts. To find two states that a downhill path joins, one charge's structure is then given the other charge and relaxed. Each method relaxed both states at those spins, and followed each along the line through the minima, with closed shells kept unpolarised. Lower electronic states were searched for at both minima's structures, and not at the other points. The points take a looser SCF tolerance than the default, which moved a test's energy by under 0.2 meV. Where the carrier leaves its orbital on the defect, the difference of the two curves is extended as a straight line. Levels have Kumagai and Oba's correction (Phys. Rev. B 89, 195205), and count from that method's own band edges. The ions beyond the cell are added, as a second vibration that a point charge displaces, to the relaxation energies, Huang–Rhys factors, light, barriers and cross-sections. Cross-sections follow Alkauskas, Yan and Van de Walle (Phys. Rev. B 90, 075202), on each method's anharmonic curves. All take HSE06's electron–phonon coupling with the bands within 26 meV of the edge, uncorrected for the cell's charge, and a point charge's Sommerfeld factor at HSE06's harmonic mean mass. That analysis is by our own code. There is no spin–orbit coupling, dispersion term, vibrational entropy or narrowing of the gap by vibrations.", "lab_check": {"result": "This kind missed most of the marks that were set before it was compared with measurements. Only its levels passed. The figures are HSE06's, mostly for Si, Ge and GaN, and no gate oxide or silicon nitride was checked.", "levels": "Passed in HSE06 and DD-r²SCAN, and missed in the other two. 55 of 57 were found, and missed by 0.13 eV on average (10% of the gap), and by up to 0.67. DD-r²SCAN's missed by 0.13, HISS's by 0.18 and r²SCAN's by 0.28. Differences within a host missed by 0.14 eV, which is 90% of their mean size, though those over 0.2 eV had the right sign in 93% of pairs. The only three in oxides (Ga₂O₃ and ZnO) were all about 0.4 eV too shallow (34 to 71% of their depth). HSE06's gaps of GaN and AlN are 8% too narrow, and the other hybrids' 5 to 16% too wide. Oxides' gaps may be further off.", "relaxation_energies": "Missed. 20 were too large by 0.17 eV on average (53% of the measured mean), as an offset and not a factor, and the other hybrids' were larger still. In GaN about 0.07 eV of that comes from how the measured ones are defined. Changes within a host were good to 28%, and those over 0.1 eV had the right sign in 96% of pairs. Ten phonon energies were 37% too low, largely as they leave out the ions beyond the cell.", "light": "Missed. All 16 energies were too low, by 0.45 eV on average (17%; DD-r²SCAN's missed by 12% and HISS's by 11%) and by up to 1.3 in ZnO, though changes over 0.2 eV within a host all had the right sign. Ten widths in GaN were within 11% on average, but their order was unreliable.", "cross_sections": "Missed badly. 30 of 44 got a value. The 16 that release under three times their relaxation energy were off by a median factor of 10, and by up to 10⁵. The other 14 were off by a median factor of about 6,000, and by up to 10¹⁰ or more, nearly all too low, as were all 7 at attractive centres.", "barriers": "Missed. The cross-sections' own had a value for only 11, which missed by 0.02 eV on average, or as much as their size. Of the 16 classical barriers on the curves, 8 were under 0.1 eV, and the rest were 0.12 to 2.3 eV. So a high barrier or a small cross-section here doesn't show that the real capture is slow."}, "known_error": "A random sample, of 69 levels of 25 defects, was repeated in HSE06 in a cell about twice as large, at one k-point. In gaps over 2 eV the levels moved by 0.3% of the gap on average, the relaxation energies by 1.5% of their mean and the barriers by 5% of theirs. In narrower gaps those were 1.3%, 7% and 27%, the last mostly in a few cases. Cross-sections typically moved under twofold, but at worst by over 10⁵ (in Ge). By the later, fuller set of those repeats, about one in nine distances between the minima, and one in seven Huang–Rhys factors, moved by 10% or more. Searching 26 crossings in all coordinates changed their barriers by about 20% of their mean, and lowered 5 by over 0.1 eV. In a small cell, VASP's HSE06 repeated 172 sums of the two relaxation energies to 0.3% of their mean in the wider gaps, and to 0.5% in the narrower. In one more it ended in another electronic state, and was 55% higher. A barrier that rests on an extended curve is rough. Searching 61 defects again, with three times the random moves, found a lower state at 7 of their 183 stable charges (4%).", "definitions": "Q is the mass-weighted distance along the straight line from the higher charge's minimum (x = 0) to the lower's (x = 1). A charge's relaxation energy is its energy at the other's structure above its own minimum. Its phonon energy is from the cell's curvature along Q about that minimum, and its Huang–Rhys factor counts the phonons in its relaxation. A barrier on the curves is the least classical energy at which the two states meet, with the carrier at its band's edge. Tunnelling or a crossing off the line can make a real activation energy far lower, and a repulsive centre's field adds to it. Marcus's is (released − λ)²/4λ, for the mean relaxation energy λ, where the two are within twofold. A capture is inverted if it releases more than the final charge's relaxation energy. Light's energies are vertical ones, between the level and that band's edge. They're given where they lie in the gap and both charges keep the carrier on the defect, and don't show that it glows. A width is at half height, for a Gaussian. It takes one vibration along the line for all those in the cell, and so is narrower than they would give wherever soft and stiff ones both take part. A cross-section is for direct capture by many phonons alone, into one final structure, and is the coefficient over √(3kT/m), with the density-of-states mass. It leaves out capture through excited or hydrogen-like states, other vibrations, Auger capture and light, so a real one can be far larger. The carrier is taken to be in its band, though many oxides trap holes by themselves. A host's atom between the sites, with an empty site beside it, has sometimes just swung aside by about 1 Å, with its bonds whole. A small v is a vacancy.", "notes_with_values_in_HSE06_unless_they_name_another_method": ["Some of these results are doubtful; see the notes after them."], "band_gap_eV": {"HSE06": 8.11, "DD-r²SCAN": 10.15, "HISS": 9.45, "r²SCAN": 7.15}, "level_above_valence_band_eV": {"HSE06": 7.98, "DD-r²SCAN": 9.14, "HISS": 8.75, "r²SCAN": 7.18}, "distance_between_the_minima_u½Å": {"HSE06": 2.12, "DD-r²SCAN": 2.12, "HISS": 2.13, "r²SCAN": 2.03}, "longest_move_of_an_atom_Å": {"HSE06": 0.18, "DD-r²SCAN": 0.18, "HISS": 0.18, "r²SCAN": 0.17}, "part_of_each_relaxation_energy_from_ions_beyond_the_cell_eV": 0.39, "states": [{"charge": 1, "net_spin_μB": 0, "structure_in_HSE06": "One Cl lies on a 4-fold site of O, with 3 Al at 2.14 to 2.25 Å, 1 Y at 2.54 Å and 6 O at 2.69 to 2.76 Å. One Y lies 0.58 Å from a 6-fold site of Al, with 9 O at 2.01 to 3.00 Å and 1 Cl at 2.54 Å. Those two atoms are 2.54 Å apart.", "relaxation_energy_eV": {"HSE06": 1.11, "DD-r²SCAN": 1.17, "HISS": 1.16, "r²SCAN": 1.08}, "phonon_energy_meV": {"HSE06": 37, "DD-r²SCAN": 38, "HISS": 38, "r²SCAN": 37}, "Huang_Rhys_factor": {"HSE06": 23.0, "DD-r²SCAN": 24.0, "HISS": 24.0, "r²SCAN": 22.0}}, {"charge": 0, "net_spin_μB": 1, "structure_in_HSE06": "One Cl lies on a 4-fold site of O, with 3 Al at 2.12 to 2.24 Å, 1 Y at 2.44 Å and 5 O at 2.68 to 2.74 Å. One Y lies 0.43 Å from a 6-fold site of Al, with 8 O at 2.10 to 3.06 Å and 1 Cl at 2.44 Å. Those two atoms are 2.44 Å apart.", "relaxation_is_a_rough_one_from_an_extended_curve_in": "HSE06, DD-r²SCAN, HISS and r²SCAN", "relaxation_energy_eV": {"HSE06": 1.08, "DD-r²SCAN": 1.23, "HISS": 1.22, "r²SCAN": 1.04}, "phonon_energy_meV": {"HSE06": 38, "DD-r²SCAN": 40, "HISS": 40, "r²SCAN": 37}, "Huang_Rhys_factor": {"HSE06": 21.0, "DD-r²SCAN": 24.0, "HISS": 24.0, "r²SCAN": 21.0}}], "electron_capture": {"reaction": "Cl_O–Y_Al(+1) + e⁻ → Cl_O–Y_Al(0)", "centre": "attractive", "energy_released_eV": {"HSE06": 0.13, "DD-r²SCAN": 1.01, "HISS": 0.7, "r²SCAN": -0.03}, "barrier_rests_on_an_extended_curve_in": "HSE06, DD-r²SCAN, HISS and r²SCAN", "barrier_on_the_curves_eV": {"DD-r²SCAN": 0.01, "HISS": 0.06}, "Marcus's_barrier_eV": {"HSE06": 0.21, "DD-r²SCAN": 0.01, "HISS": 0.05, "r²SCAN": 0.28}, "absorbed_light_that_frees_the_carrier_eV": {"HSE06": 1.24, "DD-r²SCAN": 2.18, "HISS": 1.86, "r²SCAN": 1.05}, "doubts_on_the_cross_section": "An attractive centre often captures much faster through its hydrogen-like states. A value over 1.1e-13 cm² passes what s-wave scattering allows at 300 K, so it only shows that the capture is very fast.", "direct_multiphonon_cross_section_at_300_K_cm²": {"HSE06": 1.1e-16, "DD-r²SCAN": 1.9e-13, "HISS": 4.1e-14, "r²SCAN": 7e-18}, "its_range_among_the_hybrids_in_decades": 3.2, "in_HSE06": {"coupling_eV_per_u½Å": 0.074, "coupling_taken_at": "Cl_O–Y_Al(0)", "Sommerfeld_factor_at_300_K": 10.0, "coefficient_at_300_K_cm³_per_s": 2.1e-09, "cross_section_cm²": {"150 K": 9.3e-18, "450 K": 4e-16}, "its_activation_energy_near_300_K_eV": 0.09}}, "hole_capture": {"reaction": "Cl_O–Y_Al(0) + h⁺ → Cl_O–Y_Al(+1)", "centre": "neutral", "energy_released_eV": {"HSE06": 7.98, "DD-r²SCAN": 9.14, "HISS": 8.75, "r²SCAN": 7.18}, "barrier_on_the_curves_eV": {"HSE06": "over 2.5", "DD-r²SCAN": "over 2.5", "HISS": "over 2.5", "r²SCAN": "over 2.5"}, "Marcus's_barrier_eV": {"HSE06": "over 2.5", "DD-r²SCAN": "over 2.5", "HISS": "over 2.5", "r²SCAN": "over 2.5"}, "emitted_light_eV": {"HSE06": 6.87, "DD-r²SCAN": 7.97, "HISS": 7.59, "r²SCAN": 6.1}, "its_width_at_0_K_eV": {"HSE06": 0.61, "DD-r²SCAN": 0.62, "HISS": 0.62, "r²SCAN": 0.62}, "doubts_on_the_cross_section": "In HSE06 the capture releases over three times its relaxation energy, where one vibration gives far too little, and other routes usually take over.", "direct_multiphonon_cross_section_at_300_K_cm²": {"HSE06": "under 1e-24", "DD-r²SCAN": "under 1e-24", "HISS": "under 1e-24", "r²SCAN": "under 1e-24"}, "in_HSE06": {"coupling_eV_per_u½Å": 0.025, "coupling_taken_at": "Cl_O–Y_Al(0)", "Sommerfeld_factor_at_300_K": 1.0}}, "agreement_between_methods": {"the_level_lies": {"in the gap's upper half": "HSE06, DD-r²SCAN and HISS", "outside the gap": "r²SCAN"}, "the_lower_barrier_on_the_curves_is": {"the electron's": "HSE06, DD-r²SCAN, HISS and r²SCAN"}, "the_electron's_capture_is": {"not inverted": "HSE06, DD-r²SCAN, HISS and r²SCAN"}, "the_hole's_capture_is": {"inverted": "HSE06, DD-r²SCAN, HISS and r²SCAN"}, "range_of_λ_among_the_hybrids_as_percent_of_its_mean": 9}, "atoms_in_HSE06": {"orbital_that_takes_the_carrier": "By Löwdin's projections at x = 0.5 and one k-point, which can make like atoms differ, it has 65% on Y1 (mostly d), and 6% on the half of the atoms that is furthest from the defect.", "bonds_and_near_distances_that_change_most_Å_from_+1_to_0": ["O6–Y1 2.820 → 3.131", "O5–Y1 2.749 → 2.908", "O7–Y1 2.911 → 3.060", "O8–Y1 3.099 → 3.225", "O6–Al4 2.102 → 1.977", "Cl1–Y1 2.539 → 2.441"], "columns": "atom | place at x = 0, in Å from the defect's middle | move to x = 1, in Å | moments at x = 0 and 1, in μB | Bader charges likewise", "nearest_atoms": ["Cl1 | -0.44 -0.73 0.94 | 0.00 -0.02 0.05 | 0.00 0.09 | -0.88 -0.98", "Y1 | 0.44 0.73 -0.94 | 0.04 -0.07 0.16 | 0.00 0.50 | 2.19 1.73", "O1 | 1.47 2.43 -1.22 | 0.03 0.00 0.01 | 0.00 0.04 | -1.64 -1.70", "O2 | -1.61 0.77 -1.21 | -0.02 0.04 -0.03 | 0.00 0.04 | -1.64 -1.69", "O3 | 1.24 -1.15 -1.28 | 0.01 -0.06 -0.07 | 0.00 0.03 | -1.65 -1.68", "Al1 | -2.32 -0.71 1.96 | -0.01 -0.01 -0.01 | 0.00 0.03 | 2.57 2.56", "Al2 | 0.49 -2.41 -0.05 | 0.00 0.03 -0.02 | 0.00 0.02 | 2.58 2.58", "Al3 | 0.39 0.82 2.34 | 0.00 0.01 0.01 | 0.00 0.01 | 2.58 2.58", "O4 | 1.85 0.73 0.99 | 0.05 0.07 0.10 | 0.00 0.02 | -1.67 -1.69", "O5 | 1.94 0.59 -3.24 | 0.02 -0.01 -0.04 | 0.00 0.00 | -1.71 -1.72", "O6 | -0.36 2.12 -3.26 | -0.03 0.06 -0.11 | 0.00 0.03 | -1.72 -1.75", "O7 | -0.55 -0.67 -3.30 | -0.01 0.00 -0.04 | 0.00 0.00 | -1.72 -1.73", "O8 | -1.28 3.30 -1.20 | -0.02 0.02 -0.01 | 0.00 0.01 | -1.72 -1.73", "Al4 | 0.37 3.45 -4.71 | -0.02 -0.01 0.01 | 0.00 0.00 | 2.59 2.59"]}, "curves_in_HSE06": {"columns": "x | Q in u½Å | the cell's energy in eV above its own minimum, of Cl_O–Y_Al(+1) | of Cl_O–Y_Al(0). Brackets mark a point that the curve leaves out, as one charge's electrons are changing their state there or before it, and a dash one that wasn't obtained.", "points": ["-1.85 | -3.93 | 2.626 | (2.858)", "-1.38 | -2.92 | 1.413 | (1.675)", "-0.91 | -1.93 | 0.607 | (0.892)", "-0.44 | -0.94 | 0.141 | (0.442)", "0.00 | 0.00 | 0.000 | (0.302)", "0.25 | 0.53 | 0.045 | (0.309)", "0.50 | 1.06 | 0.179 | 0.185", "0.75 | 1.59 | 0.402 | 0.049", "1.00 | 2.12 | 0.716 | 0.000", "1.43 | 3.02 | 1.460 | 0.147", "1.86 | 3.93 | 2.483 | 0.605", "2.30 | 4.86 | 3.815 | 1.404", "2.75 | 5.84 | 5.522 | 2.605"]}, "host_crystal": {"primitive_cell_Å": ["-4.7596 0.0000 0.0000", "2.3798 -4.1219 0.0000", "-2.3798 1.3740 4.3321"], "supercell_matrix": [[-2, -3, -1], [0, 2, -1], [3, 0, -1]], "nearest_image_Å": 12.7, "means_over_directions_in_r²SCAN": {"optical_permittivity": 3.1, "static_permittivity": 10.1, "mean_longitudinal_optical_phonon_meV": 108}, "masses_of_one_band_and_valley_in_HSE06": {"electron": {"density_of_states": 0.38, "harmonic_mean": 0.38}, "hole": {"density_of_states": 2.1, "harmonic_mean": 0.9}}}, "notes_on_the_results": {"notes_with_values_in_HSE06_unless_they_name_another_method": ["Cl_O–Y_Al(0) is never the lowest charge (a negative U), by at least 0.09 eV: +1 and -1 are equal at 7.89 eV from the valence band's edge.", "In r²SCAN the level lies outside the gap, so one of the two charges would give up its carrier to a band."]}, "run_times": ["HSE06 relaxation and search for lower electronic states in our DFT code, 3 runs (190 atoms): 21 to 30 s each on one H100.", "HSE06 in our DFT code: both charges' relaxations, the points of both curves, and the searches for lower electronic states (190 atoms): 148 s on one H100.", "HSE06 relaxation of the perfect supercell, and band edges in the primitive cell, in our DFT code (190 atoms): 22 s on one H200.", "HSE06 electron–phonon couplings with the band edges in our DFT code (190 atoms): 96 s on one H100.", "DD-r²SCAN in our DFT code: both charges' relaxations, the points of both curves, and the searches for lower electronic states (190 atoms): 268 s on one H100.", "DD-r²SCAN relaxation of the perfect supercell, and band edges in the primitive cell, in our DFT code (190 atoms): 14 s on one H200.", "HISS in our DFT code: both charges' relaxations, the points of both curves, and the searches for lower electronic states (190 atoms): 228 s on one H100.", "HISS relaxation of the perfect supercell, and band edges in the primitive cell, in our DFT code (190 atoms): 28 s on one H200.", "r²SCAN in our DFT code: both charges' relaxations, the points of both curves, and the searches for lower electronic states (190 atoms): 630 s on 32 vCPUs (Intel Xeon 6975P-C).", "r²SCAN relaxation of the perfect supercell, and band edges in the primitive cell, in our DFT code (190 atoms): 12 s on 32 vCPUs (AMD EPYC)."]}